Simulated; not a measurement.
{"formula": "PtAlO2", "space_group": "P6_3/mmc", "property": "electric field gradients and quadrupole couplings", "method": {"name": "r²SCAN", "program": "dft", "known_error": "In our tests on 74 crystals, 83 quadrupole couplings of various elements lay typically 10% from the measured ones, and within 25% four times in five, though small ones can be far off."}, "notes": ["The gradients are for atoms at rest. Vzz is the tensor's principal value of largest size. A coupling is the size of eQVzz/h, for the isotope's tabulated quadrupole moment Q (Stone, IAEA, INDC(NDS)-0833, 2021).", "Spin–orbit coupling is left out, which can move the gradients at and beside Pt. In our tests it moved some heavy elements' by next to nothing, and Bi's in Bi₂Se₃ by over half."], "caution": "Some of these results are doubtful; see the notes after them.", "structure": {"cell": {"a": 2.825, "c": 12.004}, "sites": [["Pt", "2c", "1/3", "2/3", 0.25], ["Al", "2a", 0, 0, 0], ["O", "4f", "1/3", "2/3", 0.0799]], "relaxed_in": "r²SCAN", "starting_structure": "a calculated one from the Alexandria database"}, "values": {"sites": {"Pt": {"Vzz_1e21_V_per_m2": null}, "Al": {"Vzz_1e21_V_per_m2": 0.94, "asymmetry": 0.0, "Vzz_axis": "along c", "isotope": "27Al", "quadrupole_coupling_size_MHz": 3.33, "highest_NQR_line_MHz": 0.998}, "O": {"Vzz_1e21_V_per_m2": 6.88, "asymmetry": 0.0, "isotope": "17O", "quadrupole_coupling_size_MHz": 4.26, "highest_NQR_line_MHz": 1.28}}}, "ground_state": {"method": "r²SCAN", "program": "dft", "energy_above_hull_meV_per_atom": 0, "magnetic_order": "none"}, "notes_on_the_results": {"notes": ["In 10²¹ V/m², Vzz comes out as +14.8 (asymmetry 0.00) at Pt. That isn't given as a value, since it's what is left of large parts that cancel, on which our codes have disagreed.", "By Löwdin's projections, Al's p orbital along the axis of Vzz holds 0.44 electrons, and the two across it 0.42 each on average. These counts move charge from anions to cations, so they compare only between sites with like neighbours, and to about 0.03 electron. In our tests an imbalance of under 0.2 electron followed the gradient poorly.", "At O, a coarser mesh of k-points may change the gradient by up to a quarter, or by 0.04 × 10²¹ V/m² where it is small."]}, "run_times": {"this_property": ["r²SCAN single point with electric field gradients (8 atoms, 5,887 k-points): 7 s on 16 vCPUs (AMD EPYC).", "r²SCAN single point with electric field gradients (8 atoms, 2,904 k-points): 11 s on 4 vCPUs (AMD EPYC).", "r²SCAN single point (8 atoms, 1,156 k-points): 8 s on 4 vCPUs (AMD EPYC).", "Together these used 3.1 vCPU-minutes."]}}